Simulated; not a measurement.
{"step": "Si2H6* → 2 SiH3*", "covered_by": "(Cp)*, 4 in the cell, or 2.7 a nm²", "abbreviations": {"Cp": "cyclopentadienyl, C5H5"}, "face": "CoSi₂(111)", "about": "Part of a network of reactions for the thermal atomic layer deposition of CoSi2 on itself. The slab was cut from the crystal at rev-vdW-DF2's lattice (a = 5.349 Å), and is 10.7 Å thick, with its lowest 50% of atoms held and Si outermost. In rev-vdW-DF2 it had the lowest surface energy of 18 endings of 9 low-index faces that aren't polar, each in its smallest cell, at chemical potentials midway between those of the film's equilibria with its two neighbouring solids. In rev-vdW-DF2's tests of this slab with Cl, CO and an adatom, a finer k-mesh than the energies' moved an energy of adsorption by up to 0.02 eV (1.6%), a wider cell (where the site was the same) by 0.01 eV (1.2%), and more held layers by 0.09 eV (7.5%), where the percentages are of those energies' mean size.", "method": "Plane-wave PAW DFT in our DFT code. rev-vdW-DF2 made the structures and vibrations, from starts that learned potentials proposed, and r²SCAN+rVV10, optB88-vdW and RPBE are single points on those structures. optB88-vdW is close kin to rev-vdW-DF2, so their agreement shows little. RPBE has no dispersion, so it binds large fragments too weakly, to the slab and to each other. A star marks what is adsorbed. Energies are electronic, with no zero-point energy unless they say so. PET-MAD ran with D3 dispersion. The slab is Co48Si96, with its lowest 72 atoms held, in a cell of 1.49 nm² by 30 Å, with a dipole correction. Its k-mesh is 2×2 shifted for structures and 3×3 shifted for energies, which are extrapolated from a Gaussian smearing of 0.2 eV. Each energy had a search for lower electronic states. rev-vdW-DF2's also tested for a magnet, and the other methods have spin only where it found one. In a bond or a structure the slab's atoms are marked (s) and the layer's (l), and z is from the slab's highest atom under the layer alone. Atoms count as bonded within 1.22 times the sum of their covalent radii plus 0.1 Å, and hollows of different stacking aren't told apart. Wavenumbers are with the slab held still, so by the reduced mass the stretch of a bond to one of its atoms is too low, by up to about half where that atom is much the lighter. The layer is held still too, so the stretch of a heavy atom's bond to one of its light atoms can be several times too low. The layer's copies are spectators, and whatever the equation names is added to them. Every structure has that same count, which stay whole on the slab but are arranged anew, and its energy is taken against the layer alone, as its own search arranged it, which needn't be the lowest way. What is added can squeeze the spectators into the rest of a small cell, which can cost more than on a wide face at this coverage. Only a metal atom that is added, bare or in a complex, may bond to spectators, and not if one of its ligands is their like. Any other bond to one counts as another species, and so as another step. Whether such a layer would form, or last at a process's temperature, isn't tested here. Each reactant and product is at its lowest found, in a cell of its own with the whole layer. But Si2H6* was sought by landing the free molecule, so a lower form may lie behind a barrier. A path may pass through such a form, and the values still count from the given one.", "the_layer_alone_in_rev-vdW-DF2": {"copies_by_their_bonds": {"C to 1 Co; C to 1 Co and 1 Si; C to 1 Si": 2, "C to 1 Co and 1 Si (×2); C to 1 Si": 1, "C to 1 Co and 1 Si; C to 1 Si (×2)": 1}}, "search": "The learned potential PET-MAD began 36 scans and 80 guesses with the bonds half made, tried tops in 144 further arrangements of the spectators, and refined the lowest. Another search began from a low pose of Si2H6* that DFT had relaxed. DFT tried only the lowest few paths, and a lower one may exist. Moves between sites, of the spectators too, are taken to be faster than the step.", "known_errors": ["Against 15 barriers of small molecules on Ru, Rh, Ir and NiAl, derived from measurements (three are those of functionals that match molecular beams, one of them RPBE), the mean absolute error was 0.41 eV (46% of the mean size) in rev-vdW-DF2, 0.50 (55%) in r²SCAN+rVV10, 0.35 (39%) in optB88-vdW and 0.16 (18%) in RPBE. On average rev-vdW-DF2 put the 7 from the gas 0.56 eV (77%) too low, the 5 splittings on the surface 0.29 eV (31%) too low and the 3 recombinations 0.28 eV (22%) too high. In rev-vdW-DF2, 29 differences between them of over 0.2 eV (0.87 on average) were 58% off, and 86% had the right sign. So rev-vdW-DF2 missed our pass mark (0.2 eV and 25%, with differences under 50% off and 85% right in sign). RPBE met it. Trends between faces are barely tested. No measured case had a halogen, a precursor or a large ligand, or was on Mo or a silicide.", "That check is of clean faces. Among spectators only two values were checked, water's binding among O on Ru and CO's barrier to burning among O on Rh (with 0.44 of a layer, against the measured 0.5), and the mean absolute error was 0.18 eV (20% of the mean size) in rev-vdW-DF2, 0.33 (37%) in r²SCAN+rVV10, 0.18 (21%) in optB88-vdW and 0.27 (30%) in RPBE. These are too few for a pass.", "A lower arrangement may exist. A fragment that is no step's reactant has seldom had such a start.", "Of 161 random states and tops on covered faces, a search twice as long from another seed found one lower by over 0.1 eV for 29 (18%), by 1.12 eV at most, and only a higher one for 25. It found one for 1 of the 2 that had none.", "In 14 random cases with no spin in the narrower cells, VASP's r²SCAN+rVV10 gave the saddles' heights over their two ends within 0.008 eV of this program's on average (1.0% of their mean size), and 0.04 eV at worst."], "outcome": "The top is a saddle that was converged on DFT's forces, with a negative curvature along its mode. DFT relaxations from its two sides gave the structures before and after it. Those could stop at 0.05 eV/Å, so either may be a shelf and no true minimum.", "top_above_the_reactants_eV": {"covered": {"rev-vdW-DF2": 1.62, "r²SCAN+rVV10": 2.02, "optB88-vdW": 1.33, "RPBE": 1.73, "range": "0.69 eV, 41% of their mean size (0.69 eV without RPBE)"}, "clean": {"rev-vdW-DF2": 0.75, "r²SCAN+rVV10": 0.72, "optB88-vdW": 0.87, "RPBE": 0.98}}, "top_above_the_free_molecule_eV": {"covered": {"rev-vdW-DF2": 1.25, "r²SCAN+rVV10": 1.66, "optB88-vdW": 0.84, "RPBE": 1.98, "range": "1.14 eV, 80% of their mean size (0.82 eV without RPBE)", "signs": "agree"}, "clean": {"rev-vdW-DF2": 0.4, "r²SCAN+rVV10": 0.39, "optB88-vdW": 0.44, "RPBE": 1.17}}, "top_above_the_products_eV": {"covered": {"rev-vdW-DF2": 2.49, "r²SCAN+rVV10": 2.8, "optB88-vdW": 2.41, "RPBE": 2.26, "range": "0.54 eV, 22% of their mean size (0.39 eV without RPBE)"}, "clean": {"rev-vdW-DF2": 2.27, "r²SCAN+rVV10": 2.54, "optB88-vdW": 2.19, "RPBE": 2.21}}, "reaction_energy_eV": {"covered": {"rev-vdW-DF2": -0.87, "r²SCAN+rVV10": -0.78, "optB88-vdW": -1.08, "RPBE": -0.53, "range": "0.55 eV, 67% of their mean size (0.30 eV without RPBE)", "signs": "agree"}, "clean": {"rev-vdW-DF2": -1.53, "r²SCAN+rVV10": -1.82, "optB88-vdW": -1.32, "RPBE": -1.23}}, "rise_of_the_top_from_the_clean_face_eV": {"rev-vdW-DF2": 0.85, "r²SCAN+rVV10": 1.27, "optB88-vdW": 0.4, "RPBE": 0.8, "range": "0.87 eV, 105% of their mean size (0.87 eV without RPBE)", "signs": "agree"}, "rates": {"about": "By transition-state theory, at kT/h over the highest in free energy of the top and the two sides, with no tunnelling, diffusion or count of equivalent paths. Where two fragments meet, a constant is per site, and is to be multiplied by both coverages. The adsorbate's atoms vibrate harmonically on a rigid slab, with imaginary modes and those under 50 cm⁻¹ raised to that, which understates the entropy of what is loosely bound. They leave out the layer's own vibrations and the entropy of its arrangements.", "°C": [200, 300, 400], "forward": {"rev-vdW-DF2_zero_point_change_to_the_top_eV": -0.02, "rev-vdW-DF2_prefactor_over_the_top_at_300_°C_per_s": "1.1e+11", "log10_rate_constant_per_s": {"rev-vdW-DF2": [-6.0, -3.0, -0.9], "r²SCAN+rVV10": [-10.3, -6.6, -3.9], "optB88-vdW": [-2.8, -0.4, 1.3], "RPBE": [-7.2, -4.0, -1.8], "range": [7.5, 6.2, 5.2], "range_without_RPBE": [7.5, 6.2, 5.2]}}, "backward": {"rev-vdW-DF2_zero_point_change_to_the_top_eV": -0.05, "rev-vdW-DF2_prefactor_over_the_top_at_300_°C_per_s": "3.7e+13", "log10_rate_constant_per_s": {"rev-vdW-DF2": [-12.5, -7.9, -4.7], "r²SCAN+rVV10": [-15.8, -10.6, -7.0], "optB88-vdW": [-11.6, -7.2, -4.0], "RPBE": [-10.1, -5.9, -3.0], "range": [5.7, 4.7, 4.0], "range_without_RPBE": [4.2, 3.4, 3.0]}}, "from_the_gas": {"about": "Of an ideal gas that is trapped at every collision, and then either leaves or takes this step, on 15 sites a nm². It assumes a free way to where the path begins, which may be a ready hole in the layer, so the real chance may be orders of magnitude lower.", "collisions_per_site_and_s_at_10_Pa": [10000.0, 9300.0, 8600.0], "log10_chance_per_collision_if_the_way_in_is_free": {"rev-vdW-DF2": [-17.7, -15.2, -13.5], "r²SCAN+rVV10": [-22.0, -18.8, -16.5], "optB88-vdW": [-13.4, -11.6, -10.4], "RPBE": [-25.4, -21.6, -18.9], "range": [12.0, 10.0, 8.5], "range_without_RPBE": [8.6, 7.2, 6.1]}}}, "in_rev-vdW-DF2": {"apart": {"Si2H6*": "it lies clear of the slab", "SiH3*": "Si to 1 Co and 1 Si"}, "along_the_path": {"before": {"eV_against_the_top_on_the_structures_mesh": -1.09, "parting_Si1–Si5_Å": 2.36, "bonded": "it lies clear of the slab"}, "top": {"eV_against_the_top_on_the_structures_mesh": 0.0, "parting_Si1–Si5_Å": 2.56, "bonded": "Si to 1 Si"}, "after": {"eV_against_the_top_on_the_structures_mesh": -1.69, "parting_Si1–Si5_Å": 3.3, "bonded": "Si to 1 Si; Si to 1 Co and 2 Si"}}, "at_the_top": {"bonds_to_the_slab_Å": {"Si1–Si(s)": [2.53]}, "own_bonds_Å": {"Si1–H2": 1.49, "Si1–H3": 1.5, "Si1–H4": 1.51, "Si1–Si5": 2.56, "Si5–H6": 1.49, "Si5–H7": 1.51, "Si5–H8": 1.5}, "bader_charge_e": -0.05, "bader_charges_e": {"Si1": 1.87, "H2": -0.64, "H3": -0.63, "H4": -0.63, "Si5": 1.92, "H6": -0.66, "H7": -0.63, "H8": -0.64}, "work_function_eV": {"the_layer_alone": 3.91, "with_it": 4.46}, "wavenumbers_cm-1": "267i 62 99 115 139 220 281 320 401 440 533 565 774 819 832 865 946 956 1968 2034 2102 2117 2141 2149", "to_the_nearest_spectators_Å": ["Si1–H(l) 2.60", "H3–C(l) 2.68", "Si5–H(l) 3.08"], "structure_Å": "Si1 0.00 0.00 2.38; H2 1.17 -0.71 2.97; H3 -0.88 0.44 3.51; H4 0.42 1.34 1.80; Si5 -1.68 -1.92 2.53; H6 -1.78 -3.39 2.24; H7 -1.28 -1.88 3.98; H8 -3.02 -1.27 2.38; Si(s) -0.50 -0.78 0.02; H(l) 2.22 1.35 2.35; C(l) -3.25 1.70 3.60; H(l) -0.01 -4.33 3.46"}}, "notes": ["Some of the clean face's values are from a cell of another width.", "In RPBE the reactant lies above the free molecule at this structure, so barriers and rates from that state mean little there."], "run_times": ["a search for a fragment's layers with the learned potential PET-MAD (244 atoms): 6,794 s on 16 vCPUs (AMD EPYC).", "anneals by molecular dynamics, and relaxations with a learned potential, and not DFT (184 atoms): 111 s on one shared H100.", "relaxations with a learned potential, and not DFT (184 atoms): 4 s on one shared H100.", "rev-vdW-DF2 relaxation of a slab in our DFT code, 5 runs (184 atoms): 186 to 574 s each on 16 vCPUs (AMD EPYC, Intel Xeon).", "rev-vdW-DF2 single point on a slab in our DFT code, with a search for lower electronic states, 3 runs (184 to 192 atoms): 44 to 1,158 s each on 16 vCPUs (AMD EPYC).", "a search for a fragment's poses with the learned potential PET-MAD (152 atoms): 424 s on 16 vCPUs (AMD EPYC).", "a search for a step's saddles with the learned potential PET-MAD, 3 runs (152 to 192 atoms): 3,496 to 11,357 s each on 16 vCPUs (Intel Xeon).", "a search for a fragment's poses among spectators with the learned potential PET-MAD (192 atoms): 1,113 s on 16 vCPUs (AMD EPYC).", "rev-vdW-DF2 search for a saddle and its ends in our DFT code, with the learned potential PET-MAD choosing the steps, 2 runs (192 atoms): 1,008 to 1,126 s each on 16 vCPUs (AMD EPYC).", "r²SCAN+rVV10 single point on a slab in our DFT code, with a search for lower electronic states, 2 runs (184 to 192 atoms): 467 to 473 s each on 16 vCPUs (AMD EPYC, Intel Xeon).", "optB88-vdW single point on a slab in our DFT code, with a search for lower electronic states, 2 runs (184 to 192 atoms): 149 to 164 s each on 16 vCPUs (AMD EPYC, Intel Xeon).", "RPBE single point on a slab in our DFT code, with a search for lower electronic states, 2 runs (184 to 192 atoms): 99 to 117 s each on 16 vCPUs (AMD EPYC).", "rev-vdW-DF2 force constants of an adsorbate by finite differences in our DFT code, 2 runs (192 atoms): 553 to 827 s each on 16 vCPUs (AMD EPYC, Intel Xeon)."]}